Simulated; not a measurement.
{"formula": "CuBr", "space_group": "F-43m", "property": "relaxed structure and ground state", "method": {"name": "LDA", "program": "dft", "in_general": "The crystal is relaxed with density functional theory in a plane-wave PAW code, using LDA, the local density approximation, with spin. DFT starts from a learned potential's guess (PET-MAD or PET-OMat) where that lies near the starting structure, and from the starting structure too where the guess goes far. A few collinear magnetic orders are tried wherever a moment survives, and the relaxation keeps the starting symmetry unless such an order lowers it. All this is at 0 K, for perfectly ordered crystals, without zero-point energy, spin–orbit coupling, a Hubbard U or long-range dispersion forces.", "caveats": ["Its PAW files were made for PBE, and in tests two programs' LDA formation energies typically differed by 0.01 eV per atom, and by 0.02 in oxides."]}, "structure": {"cell": {"a": 5.503}, "sites": [["Cu", "4a", 0, 0, 0], ["Br", "4c", 0.25, 0.25, 0.25]], "relaxed_in": "LDA", "starting_structure": "a measured one from the Crystallography Open Database", "before_relaxation": {"space_group": "F-43m", "cell": {"a": 5.695}, "sites": [["Cu", "4a", 0, 0, 0], ["Br", "4c", 0.25, 0.25, 0.25]]}}, "values": {"volume_Å3_per_atom": 20.83, "density_g_per_cm3": 5.72, "formation_energy_eV_per_atom": -0.213, "band_gap_eV": 0.46, "least_direct_gap_eV": 0.46, "magnetic_order": "none"}, "measured": ["Measured at an unlisted temperature: a = 5.695 Å (Hull and Keen, Physical Review B, 1994; COD 9013929). The relaxed volume is 9.8% smaller."], "notes_on_the_results": {"notes": ["Relaxed CuBr: space group F-43m, 2 atoms in the primitive cell, 20.83 Å³ per atom, 5.72 g/cm³", "Neighbours: Cu has 4 Br at 2.38 Å [CuBr₄ tetrahedron]. Br has 4 Cu at 2.38 Å. The shortest Cu–Cu distance is 3.89 Å.", "Formation energy: −0.213 eV per atom, from fcc Cu (space group Fm-3m) and solid Br₂ (space group Cmce).", "Magnetism: no moments. No lower state came from starting with parallel or opposed spins.", "Band gap (LDA): 0.46 eV, direct, at Γ."]}, "run_times": {"this_calculation": ["LDA single point, 6 runs: from 1 s (2 atoms, 6×6×6 k-mesh, spin-polarised) to 8 s (4 atoms, 256 k-points, spin-polarised, light settings) on 4 vCPUs, summing to 15 s.", "LDA relaxation (2 atoms, 432 k-points, 5 steps): 6 s on 4 vCPUs (Intel Xeon).", "LDA single point with band energies, 2 runs (2 atoms, 8×8×8 k-mesh): 3 s (bands at 108 k-points) and 7 s (bands at 2 k-points) on 4 vCPUs (Intel Xeon).", "Together these used 2.1 vCPU-minutes."]}}